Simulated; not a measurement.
{"formula": "La4InSnN", "space_group": "Cmcm", "property": "Bader charges", "method": {"name": "r²SCAN, with Bader's analysis of the density", "program": "our DFT code", "known_error": "In our tests on over 100 crystals, our DFT code's and VASP's mean charges of an element differed by 0.01 e in the median, and by about 0.3 e at most, in perchlorates, where our DFT code's match a calculation with all the electrons."}, "notes": ["Sites are numbered by element in the order of the structure's list, and are given only where an element's atoms differ by 0.05 e or more.", "A Bader charge is not an oxidation state: in a salt it's usually smaller, and in an alloy it also counts how the atoms share the space.", "Our own script averages the atoms' charges, and gives any maximum of the density on a bond between two like atoms of a non-metal or metalloid to those atoms.", "Electrons between the atoms, as in an electride, count as an atom's unless the density has a maximum there.", "The values leave out spin–orbit coupling."], "structure": {"cell": {"a": 7.047, "b": 17.24, "c": 7.057}, "sites": [["La", "4c", 0, 0.0771, 0.25], ["La", "4c", 0, 0.4141, 0.25], ["La", "8d", 0.25, 0.25, 0], ["In", "4c", 0, 0.6119, 0.25], ["Sn", "4c", 0, 0.8891, 0.25], ["N", "4c", 0, 0.2672, 0.25]], "relaxed_in": "r²SCAN", "starting_structure": "a calculated one from the Alexandria database"}, "values": {"mean_charges_e": {"La": 1.41, "In": -1.84, "Sn": -1.98, "N": -1.81}, "charges_of_unlike_sites_e": {"La1": 1.4, "La2": 1.5, "La3": 1.37}, "mean_basin_volumes_Å3": {"La": 25.8, "In": 47.3, "Sn": 48.0, "N": 15.9}}, "ground_state": {"method": "r²SCAN", "program": "our DFT code", "energy_above_hull_meV_per_atom": 65, "magnetic_order": "none"}, "run_times": {"this_property": ["Our DFT code, r²SCAN single point with Bader charges (14 atoms, 200 k-points): 19 s on 16 vCPUs (Intel Xeon)."]}}